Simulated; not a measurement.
{"formula": "Na4Zr2Si3O12", "space_group": "R-3c", "property": "elastic stiffness", "method": {"name": "r²SCAN, from the stresses under small strains with the atoms relaxed, at 0 K", "program": "dft", "known_error": "In our tests of r²SCAN on semiconductors and insulators without moments, the bulk modulus was typically 6% from the measured one (167 crystals), and the shear modulus 4%, mostly too high (57)."}, "notes": ["The remaining notes are on the crystal's structure and ground state.", "A measured crystal that otherwise matches it is reported with a distortion to a lower symmetry, which the calculated one lacks.", "The gap in r²SCAN is typically 20 to 30% too narrow, by our tests."], "caution": "Some of these results are doubtful; see the notes after them.", "structure": {"cell": {"a": 9.225, "c": 21.987}, "sites": [["Na", "6b", 0, 0, 0], ["Na", "18e", 0.3675, 0, 0.25], ["Zr", "12c", 0, 0, 0.146], ["Si", "18e", 0.7022, 0, 0.25], ["O", "36f", 0.012, 0.2003, 0.6902], ["O", "36f", 0.0176, 0.1844, 0.417]], "relaxed_in": "r²SCAN", "starting_structure": "a measured one from the Crystallography Open Database"}, "values": {"bulk_modulus_GPa": null, "shear_modulus_GPa": null, "young_modulus_GPa": null, "poisson_ratio": null, "elastically_stable": null, "elastic_constants_GPa": null, "density_g_per_cm3": 3.39}, "ground_state": {"method": "r²SCAN", "program": "dft", "energy_above_hull_meV_per_atom": 2, "magnetic_order": "none"}, "notes_on_the_results": {"notes": ["A strain of about 1% moves atoms by up to 0.28 Å, too far for the stresses to be taken as linear in it, so there are no reliable elastic constants. The crystal is very soft along that motion, or unstable. Atoms of the site Na2, counting that element's sites in the structure's order, move furthest, one of them roughly along c, under the strain ε₃ = +1%, ε₄ = +0.7%, ε₅ = −1.3% (x along a and y in the plane of a and b).", "A linear fit to the stresses all the same gives, in GPa, C₁₁ = 225, C₁₂ = 83.2, C₁₃ = 65.8, C₃₃ = 106, C₄₄ = 54.7, C₁₄ = −6.0 (atoms relaxed under strains of about 1%, x along a and y in the plane of a and b). Hill's mean of those gives a bulk modulus of 102 GPa and a shear modulus of 56.4 GPa. These numbers may be far off, and don't count as results.", "The remaining notes are on the crystal's structure and ground state.", "The crystal's relaxation began in space group R3c with 42 atoms in the primitive cell, and ended within 0.03 Å of the higher symmetry of space group R-3c."]}, "run_times": {"this_property": ["r²SCAN relaxation in a fixed cell for the elastic constants, 4 runs (42 atoms, 50 k-points): from 68 s (6 steps) to 2.6 min (12 steps) on 16 vCPUs (AMD EPYC), summing to 6.4 min."]}}